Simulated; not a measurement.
{"formula": "AuSeO4", "space_group": "P-1", "property": "Bader charges", "method": {"name": "r²SCAN+rVV10, with Bader's analysis of the density", "program": "our DFT code", "known_error": "In our tests on over 100 crystals, our DFT code's and VASP's mean charges of an element differed by 0.01 e in the median, and by about 0.3 e at most, in perchlorates, where our DFT code's match a calculation with all the electrons."}, "notes": ["Sites are numbered by element in the order of the structure's list, and are given only where an element's atoms differ by 0.05 e or more.", "A Bader charge is not an oxidation state: in a salt it's usually smaller, and in an alloy it also counts how the atoms share the space.", "Our own script averages the atoms' charges, and gives any maximum of the density on a bond between two like atoms of a non-metal or metalloid to those atoms.", "The values leave out spin–orbit coupling."], "caution": "The crystal's structure or ground state is in some doubt; see the notes after the results.", "structure": {"cell": {"a": 4.874, "b": 5.095, "c": 8.093, "alpha": 91.05, "beta": 99.63, "gamma": 111.78}, "sites": [["Au", "1a", 0, 0, 0], ["Au", "1g", 0, 0.5, 0.5], ["Se", "2i", 0.4284, 0.047, 0.7422], ["O", "2i", 0.2059, 0.7073, 0.7356], ["O", "2i", 0.2014, 0.9048, 0.2142], ["O", "2i", 0.3829, 0.2122, 0.5798], ["O", "2i", 0.3863, 0.2019, 0.9202]], "relaxed_in": "r²SCAN+rVV10", "starting_structure": "a calculated one from the Alexandria database"}, "values": {"mean_charges_e": {"Au": 0.99, "Se": 2.86, "O": -0.96}, "charges_of_unlike_sites_e": {"Au1": 1.29, "Au2": 0.69}, "mean_basin_volumes_Å3": {"Au": 21.8, "Se": 8.5, "O": 15.1}}, "ground_state": {"method": "r²SCAN+rVV10", "program": "our DFT code", "energy_above_hull_meV_per_atom": 110, "magnetic_order": "none"}, "notes_on_the_results": {"notes": ["The remaining notes are on the crystal's structure and ground state.", "In r²SCAN+rVV10, a gap as narrow as this crystal's is often half the real one, or less."]}, "run_times": {"this_property": ["Our DFT code, r²SCAN+rVV10 single point with Bader charges (12 atoms, 224 k-points): 15 s on 16 vCPUs (AMD EPYC)."]}}